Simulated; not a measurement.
{"formula": "C16H16CdN6O8", "space_group": "P-1", "property": "infrared spectrum", "method": {"name": "r²SCAN+rVV10, from the harmonic vibrations at Γ and the Born charges, with the response to a field in r²SCAN", "program": "dft", "known_error": "In our tests of r²SCAN on 200 measured infrared and Raman lines of 41 crystals, half of the frequencies were within 1.6% and nine in ten within 7%, soft ones worst, but no intensity was compared with a measurement."}, "notes": ["By symmetry, the optical modes are 69Ag, seen in Raman spectra alone; and 69Au, seen in infrared spectra alone.", "Only a few kinds of bond are examined in naming a mode's motion, so it may also stretch others.", "The lines are at their harmonic, transverse frequencies. Stability away from Γ wasn't calculated. Intensities are areas, averaged over directions and for a mole of the formula as it's written. A relative one has the largest as 100, and is null where symmetry forbids the line. Only the main shares of the kinetic energy are given.", "Harmonic stretches of bonds to H lie several per cent above the real ones.", "The remaining notes are on the crystal's structure and ground state.", "The gap in r²SCAN+rVV10 is typically 20 to 30% too narrow, by our tests."], "caution": "Some of these results are doubtful; see the notes after them.", "values": {"infrared_active_lines": 69, "strongest_line_cm-1": 1604, "its_intensity_km_per_mol": 1953, "total_intensity_km_per_mol": 10349, "highest_polar_longitudinal_frequency_cm-1": 3195, "lines": [{"frequency_cm-1": 61, "symmetry": "Au", "relative_intensity": 0, "raman_active": false, "kinetic_energy": "O 36%, C 28%, Cd 17%"}, {"frequency_cm-1": 70, "symmetry": "Au", "relative_intensity": 0, "raman_active": false, "kinetic_energy": "O 57%, C 20%"}, {"frequency_cm-1": 76, "symmetry": "Au", "relative_intensity": 1, "raman_active": false, "kinetic_energy": "O 59%, Cd 22%"}, {"frequency_cm-1": 78, "symmetry": "Ag", "relative_intensity": null, "raman_active": true, "kinetic_energy": "O 79%"}, {"frequency_cm-1": 80, "symmetry": "Ag", "relative_intensity": null, "raman_active": true, "kinetic_energy": "O 72%, N 20%", "motion": "shifts NO₃ groups"}, {"frequency_cm-1": 96, "symmetry": "Ag", "relative_intensity": null, "raman_active": true, "kinetic_energy": "C 44%, O 39%", "motion": "turns C₁₆H₁₆O₂N₄ groups"}, {"frequency_cm-1": 97, "symmetry": "Au", "relative_intensity": 2, "raman_active": false, "kinetic_energy": "O 37%, C 35%"}, {"frequency_cm-1": 100, "symmetry": "Ag", "relative_intensity": null, "raman_active": true, "kinetic_energy": "C 46%, O 32%"}, {"frequency_cm-1": 103, "symmetry": "Ag", "relative_intensity": null, "raman_active": true, "kinetic_energy": "O 60%, C 28%"}, {"frequency_cm-1": 113, "symmetry": "Au", "relative_intensity": 1, "raman_active": false, "kinetic_energy": "O 63%, C 17%"}, {"frequency_cm-1": 113, "symmetry": "Ag", "relative_intensity": null, "raman_active": true, "kinetic_energy": "C 45%, O 37%"}, {"frequency_cm-1": 116, "symmetry": "Au", "relative_intensity": 0, "raman_active": false, "kinetic_energy": "C 40%, Cd 24%, O 19%"}, {"frequency_cm-1": 119, "symmetry": "Au", "relative_intensity": 2, "raman_active": false, "kinetic_energy": "O 44%, C 23%, Cd 19%"}, {"frequency_cm-1": 121, "symmetry": "Ag", "relative_intensity": null, "raman_active": true, "kinetic_energy": "C 51%, H 20%, O 16%", "motion": "bends C₁₆H₁₆O₂N₄ groups"}, {"frequency_cm-1": 128, "symmetry": "Ag", "relative_intensity": null, "raman_active": true, "kinetic_energy": "O 64%, C 22%"}, {"frequency_cm-1": 135, "symmetry": "Au", "relative_intensity": 3, "raman_active": false, "kinetic_energy": "O 40%, C 29%, N 16%"}, {"frequency_cm-1": 135, "symmetry": "Ag", "relative_intensity": null, "raman_active": true, "kinetic_energy": "O 40%, C 39%, N 16%"}, {"frequency_cm-1": 136, "symmetry": "Au", "relative_intensity": 2, "raman_active": false, "kinetic_energy": "C 33%, O 25%, Cd 20%"}, {"frequency_cm-1": 146, "symmetry": "Au", "relative_intensity": 1, "raman_active": false, "kinetic_energy": "O 51%, C 27%"}, {"frequency_cm-1": 146, "symmetry": "Ag", "relative_intensity": null, "raman_active": true, "kinetic_energy": "C 42%, O 30%, N 22%", "motion": "bends C₁₆H₁₆O₂N₄ groups"}, {"frequency_cm-1": 166, "symmetry": "Ag", "relative_intensity": null, "raman_active": true, "kinetic_energy": "O 56%, C 35%"}, {"frequency_cm-1": 169, "symmetry": "Au", "relative_intensity": 0, "raman_active": false, "kinetic_energy": "Cd 36%, C 31%, O 19%"}, {"frequency_cm-1": 172, "symmetry": "Ag", "relative_intensity": null, "raman_active": true, "kinetic_energy": "C 48%, N 35%", "motion": "bends C₁₆H₁₆O₂N₄ groups"}, {"frequency_cm-1": 201, "symmetry": "Au", "relative_intensity": 5, "raman_active": false, "kinetic_energy": "C 37%, O 25%, Cd 19%", "motion": "bends C₁₆H₁₆O₂N₄ groups"}, {"frequency_cm-1": 202, "symmetry": "Au", "relative_intensity": 1, "raman_active": false, "kinetic_energy": "C 51%, N 25%", "motion": "bends C₁₆H₁₆O₂N₄ groups"}, {"frequency_cm-1": 220, "symmetry": "Ag", "relative_intensity": null, "raman_active": true, "kinetic_energy": "O 83%", "motion": "turns NO₃ groups"}, {"frequency_cm-1": 238, "symmetry": "Au", "relative_intensity": 6, "raman_active": false, "kinetic_energy": "O 74%, Cd 17%", "motion": "stretches Cd–O"}, {"frequency_cm-1": 268, "symmetry": "Au", "relative_intensity": 3, "raman_active": false, "kinetic_energy": "C 43%, O 40%", "motion": "bends C₁₆H₁₆O₂N₄ groups"}, {"frequency_cm-1": 276, "symmetry": "Ag", "relative_intensity": null, "raman_active": true, "kinetic_energy": "C 47%, O 36%", "motion": "bends C₁₆H₁₆O₂N₄ groups"}, {"frequency_cm-1": 284, "symmetry": "Ag", "relative_intensity": null, "raman_active": true, "kinetic_energy": "C 57%, N 29%", "motion": "bends C₁₆H₁₆O₂N₄ groups"}, {"frequency_cm-1": 329, "symmetry": "Au", "relative_intensity": 3, "raman_active": false, "kinetic_energy": "C 50%, H 22%, N 19%", "motion": "bends C₁₆H₁₆O₂N₄ groups"}, {"frequency_cm-1": 347, "symmetry": "Ag", "relative_intensity": null, "raman_active": true, "kinetic_energy": "C 44%, N 23%, O 19%", "motion": "bends C₁₆H₁₆O₂N₄ groups"}, {"frequency_cm-1": 352, "symmetry": "Au", "relative_intensity": 2, "raman_active": false, "kinetic_energy": "C 42%, N 29%, H 26%", "motion": "bends C₁₆H₁₆O₂N₄ groups"}, {"frequency_cm-1": 381, "symmetry": "Au", "relative_intensity": 0, "raman_active": false, "kinetic_energy": "C 44%, H 29%, N 22%", "motion": "bends C₁₆H₁₆O₂N₄ groups"}, {"frequency_cm-1": 383, "symmetry": "Ag", "relative_intensity": null, "raman_active": true, "kinetic_energy": "O 52%, C 29%", "motion": "bends C₁₆H₁₆O₂N₄ groups"}, {"frequency_cm-1": 399, "symmetry": "Au", "relative_intensity": 0, "raman_active": false, "kinetic_energy": "C 66%, H 32%", "motion": "bends C₁₆H₁₆O₂N₄ groups"}, {"frequency_cm-1": 400, "symmetry": "Ag", "relative_intensity": null, "raman_active": true, "kinetic_energy": "C 68%, H 30%", "motion": "bends C₁₆H₁₆O₂N₄ groups"}, {"frequency_cm-1": 410, "symmetry": "Au", "relative_intensity": 4, "raman_active": false, "kinetic_energy": "O 40%, C 33%", "motion": "bends C₁₆H₁₆O₂N₄ groups"}, {"frequency_cm-1": 442, "symmetry": "Ag", "relative_intensity": null, "raman_active": true, "kinetic_energy": "C 50%, H 28%, N 17%", "motion": "bends C₁₆H₁₆O₂N₄ groups"}, {"frequency_cm-1": 469, "symmetry": "Ag", "relative_intensity": null, "raman_active": true, "kinetic_energy": "C 36%, H 34%, N 27%", "motion": "bends C₁₆H₁₆O₂N₄ groups"}, {"frequency_cm-1": 506, "symmetry": "Ag", "relative_intensity": null, "raman_active": true, "kinetic_energy": "C 48%, H 27%, N 25%", "motion": "bends C₁₆H₁₆O₂N₄ groups"}, {"frequency_cm-1": 550, "symmetry": "Au", "relative_intensity": 5, "raman_active": false, "kinetic_energy": "C 52%, N 17%, O 15%", "motion": "bends C₁₆H₁₆O₂N₄ groups"}, {"frequency_cm-1": 592, "symmetry": "Ag", "relative_intensity": null, "raman_active": true, "kinetic_energy": "C 55%, N 18%, H 15%", "motion": "bends C₁₆H₁₆O₂N₄ groups"}, {"frequency_cm-1": 624, "symmetry": "Au", "relative_intensity": 4, "raman_active": false, "kinetic_energy": "C 43%, O 22%, H 22%", "motion": "bends C₁₆H₁₆O₂N₄ groups"}, {"frequency_cm-1": 661, "symmetry": "Au", "relative_intensity": 2, "raman_active": false, "kinetic_energy": "C 47%, H 30%, N 16%", "motion": "bends C₁₆H₁₆O₂N₄ groups"}, {"frequency_cm-1": 661, "symmetry": "Ag", "relative_intensity": null, "raman_active": true, "kinetic_energy": "C 62%, O 17%", "motion": "bends C₁₆H₁₆O₂N₄ groups"}, {"frequency_cm-1": 673, "symmetry": "Ag", "relative_intensity": null, "raman_active": true, "kinetic_energy": "C 85%", "motion": "bends C₁₆H₁₆O₂N₄ groups"}, {"frequency_cm-1": 674, "symmetry": "Au", "relative_intensity": 0, "raman_active": false, "kinetic_energy": "C 84%", "motion": "bends C₁₆H₁₆O₂N₄ groups"}, {"frequency_cm-1": 706, "symmetry": "Au", "relative_intensity": 0, "raman_active": false, "kinetic_energy": "O 92%", "motion": "bends NO₃ groups"}, {"frequency_cm-1": 706, "symmetry": "Ag", "relative_intensity": null, "raman_active": true, "kinetic_energy": "O 91%", "motion": "bends NO₃ groups"}, {"frequency_cm-1": 722, "symmetry": "Au", "relative_intensity": 4, "raman_active": false, "kinetic_energy": "O 45%, C 38%"}, {"frequency_cm-1": 724, "symmetry": "Ag", "relative_intensity": null, "raman_active": true, "kinetic_energy": "O 87%", "motion": "bends NO₃ groups"}, {"frequency_cm-1": 725, "symmetry": "Ag", "relative_intensity": null, "raman_active": true, "kinetic_energy": "C 69%", "motion": "bends C₁₆H₁₆O₂N₄ groups"}, {"frequency_cm-1": 726, "symmetry": "Au", "relative_intensity": 3, "raman_active": false, "kinetic_energy": "O 50%, C 37%"}, {"frequency_cm-1": 741, "symmetry": "Ag", "relative_intensity": null, "raman_active": true, "kinetic_energy": "C 73%", "motion": "bends C₁₆H₁₆O₂N₄ groups"}, {"frequency_cm-1": 741, "symmetry": "Au", "relative_intensity": 3, "raman_active": false, "kinetic_energy": "C 60%, H 16%", "motion": "bends C₁₆H₁₆O₂N₄ groups"}, {"frequency_cm-1": 775, "symmetry": "Ag", "relative_intensity": null, "raman_active": true, "kinetic_energy": "C 59%, H 25%", "motion": "bends C₁₆H₁₆O₂N₄ groups"}, {"frequency_cm-1": 777, "symmetry": "Au", "relative_intensity": 2, "raman_active": false, "kinetic_energy": "C 60%, H 24%", "motion": "bends C₁₆H₁₆O₂N₄ groups"}, {"frequency_cm-1": 827, "symmetry": "Ag", "relative_intensity": null, "raman_active": true, "kinetic_energy": "N 75%, O 22%", "motion": "bends NO₃ groups"}, {"frequency_cm-1": 828, "symmetry": "Au", "relative_intensity": 2, "raman_active": false, "kinetic_energy": "N 77%, O 22%", "motion": "bends NO₃ groups"}, {"frequency_cm-1": 851, "symmetry": "Ag", "relative_intensity": null, "raman_active": true, "kinetic_energy": "H 59%, C 31%", "motion": "bends C₁₆H₁₆O₂N₄ groups"}, {"frequency_cm-1": 863, "symmetry": "Au", "relative_intensity": 7, "raman_active": false, "kinetic_energy": "H 56%, C 40%", "motion": "bends C₁₆H₁₆O₂N₄ groups"}, {"frequency_cm-1": 869, "symmetry": "Ag", "relative_intensity": null, "raman_active": true, "kinetic_energy": "H 55%, C 40%", "motion": "bends C₁₆H₁₆O₂N₄ groups"}, {"frequency_cm-1": 892, "symmetry": "Ag", "relative_intensity": null, "raman_active": true, "kinetic_energy": "C 52%, H 30%", "motion": "bends C₁₆H₁₆O₂N₄ groups"}, {"frequency_cm-1": 908, "symmetry": "Ag", "relative_intensity": null, "raman_active": true, "kinetic_energy": "H 73%, C 24%", "motion": "bends C₁₆H₁₆O₂N₄ groups"}, {"frequency_cm-1": 910, "symmetry": "Au", "relative_intensity": 2, "raman_active": false, "kinetic_energy": "H 72%, C 25%", "motion": "bends C₁₆H₁₆O₂N₄ groups"}, {"frequency_cm-1": 912, "symmetry": "Au", "relative_intensity": 2, "raman_active": false, "kinetic_energy": "C 49%, H 36%"}, {"frequency_cm-1": 980, "symmetry": "Au", "relative_intensity": 1, "raman_active": false, "kinetic_energy": "C 55%, H 36%"}, {"frequency_cm-1": 999, "symmetry": "Ag", "relative_intensity": null, "raman_active": true, "kinetic_energy": "H 74%, C 26%", "motion": "bends C₁₆H₁₆O₂N₄ groups"}, {"frequency_cm-1": 1002, "symmetry": "Au", "relative_intensity": 1, "raman_active": false, "kinetic_energy": "H 72%, C 26%", "motion": "bends C₁₆H₁₆O₂N₄ groups"}, {"frequency_cm-1": 1018, "symmetry": "Ag", "relative_intensity": null, "raman_active": true, "kinetic_energy": "C 61%, H 35%"}, {"frequency_cm-1": 1019, "symmetry": "Ag", "relative_intensity": null, "raman_active": true, "kinetic_energy": "H 66%, C 32%", "motion": "bends C₁₆H₁₆O₂N₄ groups"}, {"frequency_cm-1": 1021, "symmetry": "Au", "relative_intensity": 3, "raman_active": false, "kinetic_energy": "H 63%, C 35%", "motion": "bends C₁₆H₁₆O₂N₄ groups"}, {"frequency_cm-1": 1025, "symmetry": "Au", "relative_intensity": 15, "raman_active": false, "kinetic_energy": "C 60%, H 35%", "motion": "bends C₁₆H₁₆O₂N₄ groups"}, {"frequency_cm-1": 1034, "symmetry": "Ag", "relative_intensity": null, "raman_active": true, "kinetic_energy": "C 50%, N 39%"}, {"frequency_cm-1": 1036, "symmetry": "Au", "relative_intensity": 2, "raman_active": false, "kinetic_energy": "C 50%, N 38%", "motion": "bends C₁₆H₁₆O₂N₄ groups"}, {"frequency_cm-1": 1061, "symmetry": "Au", "relative_intensity": 4, "raman_active": false, "kinetic_energy": "H 50%, C 41%", "motion": "bends C₁₆H₁₆O₂N₄ groups"}, {"frequency_cm-1": 1065, "symmetry": "Au", "relative_intensity": 6, "raman_active": false, "kinetic_energy": "O 88%", "motion": "stretches N–O symmetrically"}, {"frequency_cm-1": 1066, "symmetry": "Ag", "relative_intensity": null, "raman_active": true, "kinetic_energy": "O 92%", "motion": "stretches N–O symmetrically"}, {"frequency_cm-1": 1088, "symmetry": "Ag", "relative_intensity": null, "raman_active": true, "kinetic_energy": "C 58%, H 37%", "motion": "bends C₁₆H₁₆O₂N₄ groups"}, {"frequency_cm-1": 1091, "symmetry": "Au", "relative_intensity": 1, "raman_active": false, "kinetic_energy": "C 53%, H 42%", "motion": "bends C₁₆H₁₆O₂N₄ groups"}, {"frequency_cm-1": 1112, "symmetry": "Ag", "relative_intensity": null, "raman_active": true, "kinetic_energy": "C 49%, H 44%", "motion": "bends C₁₆H₁₆O₂N₄ groups"}, {"frequency_cm-1": 1128, "symmetry": "Ag", "relative_intensity": null, "raman_active": true, "kinetic_energy": "H 60%, C 32%", "motion": "bends C₁₆H₁₆O₂N₄ groups"}, {"frequency_cm-1": 1130, "symmetry": "Au", "relative_intensity": 1, "raman_active": false, "kinetic_energy": "H 61%, C 32%", "motion": "bends C₁₆H₁₆O₂N₄ groups"}, {"frequency_cm-1": 1165, "symmetry": "Au", "relative_intensity": 1, "raman_active": false, "kinetic_energy": "C 49%, N 32%, H 19%"}, {"frequency_cm-1": 1182, "symmetry": "Au", "relative_intensity": 1, "raman_active": false, "kinetic_energy": "H 40%, C 38%, N 16%"}, {"frequency_cm-1": 1187, "symmetry": "Ag", "relative_intensity": null, "raman_active": true, "kinetic_energy": "C 52%, H 33%"}, {"frequency_cm-1": 1220, "symmetry": "Ag", "relative_intensity": null, "raman_active": true, "kinetic_energy": "H 61%, C 20%, N 18%", "motion": "bends C₁₆H₁₆O₂N₄ groups"}, {"frequency_cm-1": 1238, "symmetry": "Ag", "relative_intensity": null, "raman_active": true, "kinetic_energy": "H 75%, C 18%", "motion": "bends C₁₆H₁₆O₂N₄ groups"}, {"frequency_cm-1": 1241, "symmetry": "Au", "relative_intensity": 4, "raman_active": false, "kinetic_energy": "H 77%, C 19%", "motion": "bends C₁₆H₁₆O₂N₄ groups"}, {"frequency_cm-1": 1252, "symmetry": "Ag", "relative_intensity": null, "raman_active": true, "kinetic_energy": "H 48%, N 33%", "motion": "bends C₁₆H₁₆O₂N₄ groups"}, {"frequency_cm-1": 1285, "symmetry": "Au", "relative_intensity": 10, "raman_active": false, "kinetic_energy": "H 62%, C 29%", "motion": "bends C₁₆H₁₆O₂N₄ groups"}, {"frequency_cm-1": 1298, "symmetry": "Au", "relative_intensity": 13, "raman_active": false, "kinetic_energy": "H 47%, C 29%, N 21%"}, {"frequency_cm-1": 1305, "symmetry": "Ag", "relative_intensity": null, "raman_active": true, "kinetic_energy": "C 57%, H 23%, N 19%"}, {"frequency_cm-1": 1310, "symmetry": "Au", "relative_intensity": 90, "raman_active": false, "kinetic_energy": "N 57%, O 26%", "motion": "stretches N–O antisymmetrically"}, {"frequency_cm-1": 1311, "symmetry": "Au", "relative_intensity": 5, "raman_active": false, "kinetic_energy": "C 57%, N 24%, H 16%"}, {"frequency_cm-1": 1312, "symmetry": "Ag", "relative_intensity": null, "raman_active": true, "kinetic_energy": "C 48%, H 26%, N 21%"}, {"frequency_cm-1": 1338, "symmetry": "Ag", "relative_intensity": null, "raman_active": true, "kinetic_energy": "N 53%, O 24%, H 15%", "motion": "stretches N–O antisymmetrically"}, {"frequency_cm-1": 1343, "symmetry": "Ag", "relative_intensity": null, "raman_active": true, "kinetic_energy": "H 77%, C 20%", "motion": "bends C₁₆H₁₆O₂N₄ groups"}, {"frequency_cm-1": 1357, "symmetry": "Ag", "relative_intensity": null, "raman_active": true, "kinetic_energy": "H 71%, C 22%", "motion": "bends C₁₆H₁₆O₂N₄ groups"}, {"frequency_cm-1": 1362, "symmetry": "Au", "relative_intensity": 11, "raman_active": false, "kinetic_energy": "H 62%, C 20%", "motion": "bends C₁₆H₁₆O₂N₄ groups"}, {"frequency_cm-1": 1374, "symmetry": "Au", "relative_intensity": 0, "raman_active": false, "kinetic_energy": "H 79%, C 19%", "motion": "bends C₁₆H₁₆O₂N₄ groups"}, {"frequency_cm-1": 1380, "symmetry": "Au", "relative_intensity": 9, "raman_active": false, "kinetic_energy": "H 69%, C 29%", "motion": "bends C₁₆H₁₆O₂N₄ groups"}, {"frequency_cm-1": 1387, "symmetry": "Ag", "relative_intensity": null, "raman_active": true, "kinetic_energy": "H 70%, C 27%", "motion": "bends C₁₆H₁₆O₂N₄ groups"}, {"frequency_cm-1": 1430, "symmetry": "Au", "relative_intensity": 39, "raman_active": false, "kinetic_energy": "N 39%, C 25%, H 21%"}, {"frequency_cm-1": 1435, "symmetry": "Ag", "relative_intensity": null, "raman_active": true, "kinetic_energy": "N 34%, H 27%, C 26%"}, {"frequency_cm-1": 1442, "symmetry": "Ag", "relative_intensity": null, "raman_active": true, "kinetic_energy": "H 45%, N 24%, C 22%"}, {"frequency_cm-1": 1454, "symmetry": "Au", "relative_intensity": 55, "raman_active": false, "kinetic_energy": "N 38%, H 25%, C 23%"}, {"frequency_cm-1": 1458, "symmetry": "Au", "relative_intensity": 5, "raman_active": false, "kinetic_energy": "H 91%", "motion": "bends C₁₆H₁₆O₂N₄ groups"}, {"frequency_cm-1": 1467, "symmetry": "Ag", "relative_intensity": null, "raman_active": true, "kinetic_energy": "H 74%", "motion": "bends C₁₆H₁₆O₂N₄ groups"}, {"frequency_cm-1": 1486, "symmetry": "Au", "relative_intensity": 11, "raman_active": false, "kinetic_energy": "H 86%", "motion": "bends C₁₆H₁₆O₂N₄ groups"}, {"frequency_cm-1": 1490, "symmetry": "Ag", "relative_intensity": null, "raman_active": true, "kinetic_energy": "H 81%", "motion": "bends C₁₆H₁₆O₂N₄ groups"}, {"frequency_cm-1": 1501, "symmetry": "Ag", "relative_intensity": null, "raman_active": true, "kinetic_energy": "C 40%, N 28%, H 19%"}, {"frequency_cm-1": 1504, "symmetry": "Au", "relative_intensity": 22, "raman_active": false, "kinetic_energy": "C 42%, N 23%, H 22%"}, {"frequency_cm-1": 1526, "symmetry": "Ag", "relative_intensity": null, "raman_active": true, "kinetic_energy": "C 53%, H 39%"}, {"frequency_cm-1": 1529, "symmetry": "Au", "relative_intensity": 5, "raman_active": false, "kinetic_energy": "C 55%, H 36%"}, {"frequency_cm-1": 1576, "symmetry": "Ag", "relative_intensity": null, "raman_active": true, "kinetic_energy": "C 76%, N 16%", "motion": "stretches C–C"}, {"frequency_cm-1": 1576, "symmetry": "Au", "relative_intensity": 15, "raman_active": false, "kinetic_energy": "C 75%, N 17%"}, {"frequency_cm-1": 1604, "symmetry": "Au", "relative_intensity": 100, "raman_active": false, "kinetic_energy": "C 61%, N 18%"}, {"frequency_cm-1": 1623, "symmetry": "Ag", "relative_intensity": null, "raman_active": true, "kinetic_energy": "C 62%, N 16%, O 15%", "motion": "stretches C–O"}, {"frequency_cm-1": 1640, "symmetry": "Ag", "relative_intensity": null, "raman_active": true, "kinetic_energy": "C 84%", "motion": "stretches C–C antisymmetrically"}, {"frequency_cm-1": 1640, "symmetry": "Au", "relative_intensity": 4, "raman_active": false, "kinetic_energy": "C 84%", "motion": "stretches C–C antisymmetrically"}, {"frequency_cm-1": 3044, "symmetry": "Au", "relative_intensity": 1, "raman_active": false, "kinetic_energy": "H 94%", "motion": "stretches C–H"}, {"frequency_cm-1": 3045, "symmetry": "Ag", "relative_intensity": null, "raman_active": true, "kinetic_energy": "H 94%", "motion": "stretches C–H"}, {"frequency_cm-1": 3061, "symmetry": "Ag", "relative_intensity": null, "raman_active": true, "kinetic_energy": "H 94%", "motion": "stretches C–H"}, {"frequency_cm-1": 3062, "symmetry": "Au", "relative_intensity": 1, "raman_active": false, "kinetic_energy": "H 94%", "motion": "stretches C–H"}, {"frequency_cm-1": 3159, "symmetry": "Ag", "relative_intensity": null, "raman_active": true, "kinetic_energy": "H 91%", "motion": "stretches C–H"}, {"frequency_cm-1": 3160, "symmetry": "Au", "relative_intensity": 0, "raman_active": false, "kinetic_energy": "H 91%", "motion": "stretches C–H antisymmetrically"}, {"frequency_cm-1": 3161, "symmetry": "Ag", "relative_intensity": null, "raman_active": true, "kinetic_energy": "H 91%", "motion": "stretches C–H antisymmetrically"}, {"frequency_cm-1": 3161, "symmetry": "Au", "relative_intensity": 0, "raman_active": false, "kinetic_energy": "H 91%", "motion": "stretches C–H"}, {"frequency_cm-1": 3169, "symmetry": "Ag", "relative_intensity": null, "raman_active": true, "kinetic_energy": "H 92%", "motion": "stretches C–H"}, {"frequency_cm-1": 3169, "symmetry": "Au", "relative_intensity": 0, "raman_active": false, "kinetic_energy": "H 92%", "motion": "stretches C–H"}, {"frequency_cm-1": 3182, "symmetry": "Ag", "relative_intensity": null, "raman_active": true, "kinetic_energy": "H 92%", "motion": "stretches C–H"}, {"frequency_cm-1": 3182, "symmetry": "Au", "relative_intensity": 8, "raman_active": false, "kinetic_energy": "H 92%", "motion": "stretches C–H"}, {"frequency_cm-1": 3193, "symmetry": "Au", "relative_intensity": 8, "raman_active": false, "kinetic_energy": "H 91%", "motion": "stretches C–H"}, {"frequency_cm-1": 3195, "symmetry": "Ag", "relative_intensity": null, "raman_active": true, "kinetic_energy": "H 91%", "motion": "stretches C–H"}, {"frequency_cm-1": 3195, "symmetry": "Au", "relative_intensity": 0, "raman_active": false, "kinetic_energy": "H 91%", "motion": "stretches C–H"}, {"frequency_cm-1": 3197, "symmetry": "Ag", "relative_intensity": null, "raman_active": true, "kinetic_energy": "H 91%", "motion": "stretches C–H"}]}, "structure": {"cell": {"a": 7.107, "b": 7.577, "c": 8.949, "alpha": 80.71, "beta": 80.33, "gamma": 64.88}, "sites": [["Cd", "1a", 0, 0, 0], ["C", "2i", 0.0873, 0.6775, 0.7682], ["C", "2i", 0.1607, 0.4947, 0.7148], ["C", "2i", 0.2473, 0.5431, 0.9877], ["C", "2i", 0.281, 0.3303, 0.8052], ["C", "2i", 0.3243, 0.3564, 0.9441], ["C", "2i", 0.3537, 0.1215, 0.7753], ["C", "2i", 0.4598, 0.8347, 0.4795], ["C", "2i", 0.4625, 0.1524, 0.3756], ["O", "2i", 0.0204, 0.1733, 0.6005], ["O", "2i", 0.1983, 0.8523, 0.2036], ["O", "2i", 0.2729, 0.5787, 0.349], ["O", "2i", 0.3076, 0.0112, 0.8806], ["N", "2i", 0.1282, 0.7018, 0.9023], ["N", "2i", 0.1487, 0.7508, 0.3195], ["N", "2i", 0.4712, 0.0529, 0.648], ["H", "2i", 0.0069, 0.1903, 0.2983], ["H", "2i", 0.1215, 0.4843, 0.6057], ["H", "2i", 0.2818, 0.5677, 0.0938], ["H", "2i", 0.2889, 0.8986, 0.4939], ["H", "2i", 0.2918, 0.2234, 0.3859], ["H", "2i", 0.4195, 0.2319, 0.0163], ["H", "2i", 0.4742, 0.7762, 0.7218], ["H", "2i", 0.483, 0.3173, 0.5425]], "relaxed_in": "r²SCAN+rVV10", "starting_structure": "a measured one from the Crystallography Open Database"}, "ground_state": {"method": "r²SCAN+rVV10", "program": "dft", "energy_above_hull_meV_per_atom": 371, "magnetic_order": "none"}, "notes_on_the_results": {"notes": ["The second strongest line, at 1310 cm⁻¹, is 90% as strong as the strongest, so a small error could make them change places.", "The Born charges, as means over directions and each element's atoms, are 2.65 for Cd, 0.31 for C, −1.24 for O, 0.10 for N and 0.11 for H. A line's dipole needn't follow from the mean Born charges, since their principal values run from −0.54 to 3.24 for C, from −2.77 to −0.46 for O and from −1.89 to 3.03 for N."]}, "run_times": {"this_property": ["r²SCAN+rVV10 finite-difference Γ-point phonons with their ground state (47 atoms, 24 k-points): 6.7 min on 16 vCPUs (AMD EPYC).", "r²SCAN DFPT permittivity and Born charges with their ground state (47 atoms, 24 k-points, further k-points of its own for the field's response): 31 s on 16 vCPUs (Intel Xeon).", "Together these used 1.9 vCPU-hours."]}}